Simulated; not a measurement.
{"formula": "K2NaH2Cl", "space_group": "P4/mmm", "property": "effective masses", "method": {"name": "r²SCAN without spin–orbit coupling or phonons, as the bare bands' conductivity masses, averaged over each edge's carriers at 300 K", "program": "The DFT code and BoltzTraP2 26.3.1", "known_error": "In our tests against HSE06 with spin–orbit coupling, r²SCAN's mean masses were 8% off for the electrons of 12 semiconductors and 13% off for the holes of nine, which were mostly too light."}, "notes": ["A carrier's mass is the harmonic mean over directions.", "The distance to the next band is the least at one k-point, among the states within 0.1 eV of the edge.", "Values are capped at 50 mₑ. A heavier mass is only rough, and the interpolation's noise can make it far too light.", "The remaining notes are on the crystal's structure and ground state.", "The gap in r²SCAN is typically 20 to 30% too narrow, by our tests."], "structure": {"cell": {"a": 4.329, "c": 6.794}, "sites": [["K", "2g", 0, 0, 0.2549], ["Na", "1c", 0.5, 0.5, 0], ["H", "2f", 0, 0.5, 0], ["Cl", "1d", 0.5, 0.5, 0.5]], "relaxed_in": "r²SCAN", "starting_structure": "a calculated one from the Alexandria database"}, "values": {"electron_mass_mₑ": 0.48, "electron_masses_by_direction_mₑ": {"in the ab plane": 0.56, "along c": 0.38}, "electron_density_of_states_mass_mₑ": 0.48, "effective_density_of_conduction_states_at_300_K_per_cm3": 8.4e+18, "conduction_bottom_at": "Z", "distance_to_the_next_conduction_band_eV": 2.06, "hole_mass_mₑ": 2.0, "hole_masses_by_direction_mₑ": {"in the ab plane": 1.4, "along c": "over 50"}, "hole_density_of_states_mass_mₑ": 3.1, "effective_density_of_valence_states_at_300_K_per_cm3": 1.4e+20, "valence_top_at": "Z", "distance_to_the_next_valence_band_eV": 1.9}, "ground_state": {"method": "r²SCAN", "program": "dft", "energy_above_hull_meV_per_atom": 62, "magnetic_order": "none"}, "notes_on_the_results": {"notes": ["Holes, whose edge lies at Z: 1.35 mₑ in the ab plane and 68 along c, with a harmonic mean of 2.00. Their density-of-states mass, with all bands and valleys, is 3.09 mₑ. At the edge's own wavevector, the next band lies 2.05 eV lower. Among the states within 0.1 eV of the edge, that vertical distance falls to about 1.90 eV."]}, "run_times": {"this_property": ["r²SCAN single point with band energies, 4 runs (6 atoms, 64 k-points): from 5 s (bands at 17 k-points) to 8 s (bands at 112 k-points) on 4 vCPUs (Intel Xeon), summing to 27 s.", "r²SCAN single point with band energies, 2 runs (6 atoms, 64 k-points, bands at 320 k-points): 3 to 5 s each on 16 vCPUs (AMD EPYC).", "BoltzTraP2, band interpolation and Boltzmann transport (6 atoms, 2 bands, 247 irreducible k-points): 14 s on 4 vCPUs (AMD EPYC).", "Together these used 4.9 vCPU-minutes."]}}